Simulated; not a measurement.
{"series": "Grain boundaries in W (bcc): symmetric tilt about [001]", "what_changes": "the tilt angle, which is 0° on (100)", "about": "These values are gathered from the members' own records, and the series may have further members that aren't given here. A pair of members is compared in the methods that have both. The methods disagree on it if two put it in opposite orders, each by more than any stated margin, and it's otherwise too close to tell if one is within that margin. Signs are counted likewise. A percentage is null where the mean size is within the margin. Agreement between methods doesn't show that they're right.", "quantities": [{"quantity": "the boundary's energy, in J/m²", "methods_and_checks": ["DFT at 0 K in the DFT code, on the lowest form that a search with potentials found, but for any that was set aside. r²SCAN relaxed it, and PBEsol and RPBE are single points, scaled to their own bulk volumes. The parted faces keep the boundary's repeat, with no larger reconstruction, and may keep part of the boundary. This sort missed its lab check, of clean boundaries in metals. The median of three of our higher-energy boundaries stood for a polycrystal. The energies were measured hot, and ours are at 0 K. Works of separation are unchecked."], "members": [{"member": "8.8°, Σ85 (13 1 0)[001] symmetric tilt boundary", "r²SCAN": 1.662, "PBEsol": 1.6, "RPBE": 1.495}, {"member": "10.4°, Σ61 (11 1 0)[001] symmetric tilt boundary", "r²SCAN": 1.795, "PBEsol": 1.729, "RPBE": 1.614}, {"member": "12.7°, Σ41 (910)[001] symmetric tilt boundary", "note": "The grains are distorted even in their middles (an atom's neighbours lie up to 0.13 Å from their places), so the two boundaries interact. ", "r²SCAN": 1.994, "PBEsol": 1.919, "RPBE": 1.791}, {"member": "16.3°, Σ25 (710)[001] symmetric tilt boundary", "r²SCAN": 2.242, "PBEsol": 2.144, "RPBE": 2.004}, {"member": "18.9°, Σ37 (610)[001] symmetric tilt boundary", "r²SCAN": 2.403, "PBEsol": 2.293, "RPBE": 2.142}, {"member": "22.6°, Σ13 (510)[001] symmetric tilt boundary", "r²SCAN": 2.472, "PBEsol": 2.357, "RPBE": 2.199}, {"member": "26.0°, Σ89 (13 3 0)[001] symmetric tilt boundary", "r²SCAN": 2.684, "PBEsol": 2.559, "RPBE": 2.385}, {"member": "28.1°, Σ17 (410)[001] symmetric tilt boundary", "r²SCAN": 2.733, "PBEsol": 2.603, "RPBE": 2.43}, {"member": "30.5°, Σ65 (11 3 0)[001] symmetric tilt boundary", "r²SCAN": 2.742, "PBEsol": 2.625, "RPBE": 2.445}, {"member": "36.9°, Σ5 (310)[001] symmetric tilt boundary", "r²SCAN": 2.387, "PBEsol": 2.286, "RPBE": 2.12}, {"member": "43.6°, Σ29 (520)[001] symmetric tilt boundary", "r²SCAN": 2.83, "PBEsol": 2.705, "RPBE": 2.51}, {"member": "46.4°, Σ29 (730)[001] symmetric tilt boundary", "r²SCAN": 2.956, "PBEsol": 2.824, "RPBE": 2.621}, {"member": "48.9°, Σ73 (11 5 0)[001] symmetric tilt boundary", "r²SCAN": 3.051, "PBEsol": 2.92, "RPBE": 2.715}, {"member": "53.1°, Σ5 (210)[001] symmetric tilt boundary", "r²SCAN": 2.856, "PBEsol": 2.702, "RPBE": 2.534}, {"member": "58.1°, Σ53 (950)[001] symmetric tilt boundary", "r²SCAN": 2.915, "PBEsol": 2.772, "RPBE": 2.588}, {"member": "61.9°, Σ17 (530)[001] symmetric tilt boundary", "r²SCAN": 2.791, "PBEsol": 2.651, "RPBE": 2.486}, {"member": "64.9°, Σ85 (11 7 0)[001] symmetric tilt boundary", "r²SCAN": 2.711, "PBEsol": 2.588, "RPBE": 2.422}, {"member": "67.4°, Σ13 (320)[001] symmetric tilt boundary", "r²SCAN": 2.547, "PBEsol": 2.433, "RPBE": 2.276}, {"member": "71.1°, Σ37 (750)[001] symmetric tilt boundary", "r²SCAN": 2.321, "PBEsol": 2.217, "RPBE": 2.076}, {"member": "73.7°, Σ25 (430)[001] symmetric tilt boundary", "r²SCAN": 2.173, "PBEsol": 2.07, "RPBE": 1.944}, {"member": "75.8°, Σ65 (970)[001] symmetric tilt boundary", "r²SCAN": 2.039, "PBEsol": 1.942, "RPBE": 1.825}, {"member": "77.3°, Σ41 (540)[001] symmetric tilt boundary", "r²SCAN": 1.947, "PBEsol": 1.854, "RPBE": 1.745}], "agreement": {"margin": 0.02, "all methods": {"on_each_member's_sign": {"agree": 22, "disagree": 0}, "on_each_pair's_order": {"agree": 227, "disagree": 0, "too_close_to_tell": 4}}, "PBEsol against r²SCAN": {"on_each_member's_sign": {"agree": 22, "disagree": 0}, "on_each_pair's_order": {"agree": 227, "disagree": 0, "too_close_to_tell": 4}, "mean_difference": -0.112, "mean_absolute_difference_as_percent_of_the_mean_size": 4.5, "mean_absolute_difference_in_changes_between_members_as_percent_of_their_mean_size": 5.9}, "RPBE against r²SCAN": {"on_each_member's_sign": {"agree": 22, "disagree": 0}, "on_each_pair's_order": {"agree": 228, "disagree": 0, "too_close_to_tell": 3}, "mean_difference": -0.267, "mean_absolute_difference_as_percent_of_the_mean_size": 10.8, "mean_absolute_difference_in_changes_between_members_as_percent_of_their_mean_size": 12.8}}}, {"quantity": "the work of separation, in J/m²", "methods_and_checks": ["DFT at 0 K in the DFT code, on the lowest form that a search with potentials found, but for any that was set aside. r²SCAN relaxed it, and PBEsol and RPBE are single points, scaled to their own bulk volumes. The parted faces keep the boundary's repeat, with no larger reconstruction, and may keep part of the boundary. This sort missed its lab check, of clean boundaries in metals. The median of three of our higher-energy boundaries stood for a polycrystal. The energies were measured hot, and ours are at 0 K. Works of separation are unchecked."], "members": [{"member": "8.8°, Σ85 (13 1 0)[001] symmetric tilt boundary", "r²SCAN": 6.98, "PBEsol": 7.06, "RPBE": 6.06}, {"member": "10.4°, Σ61 (11 1 0)[001] symmetric tilt boundary", "r²SCAN": 6.82, "PBEsol": 6.92, "RPBE": 5.92}, {"member": "12.7°, Σ41 (910)[001] symmetric tilt boundary", "note": "The grains are distorted even in their middles (an atom's neighbours lie up to 0.13 Å from their places), so the two boundaries interact. ", "r²SCAN": 6.6, "PBEsol": 6.72, "RPBE": 5.72}, {"member": "16.3°, Σ25 (710)[001] symmetric tilt boundary", "r²SCAN": 6.31, "PBEsol": 6.43, "RPBE": 5.47}, {"member": "18.9°, Σ37 (610)[001] symmetric tilt boundary", "r²SCAN": 6.07, "PBEsol": 6.21, "RPBE": 5.26}, {"member": "22.6°, Σ13 (510)[001] symmetric tilt boundary", "r²SCAN": 5.96, "PBEsol": 6.09, "RPBE": 5.17}, {"member": "26.0°, Σ89 (13 3 0)[001] symmetric tilt boundary", "r²SCAN": 5.71, "PBEsol": 5.85, "RPBE": 4.95}, {"member": "28.1°, Σ17 (410)[001] symmetric tilt boundary", "r²SCAN": 5.63, "PBEsol": 5.78, "RPBE": 4.88}, {"member": "30.5°, Σ65 (11 3 0)[001] symmetric tilt boundary", "r²SCAN": 5.57, "PBEsol": 5.72, "RPBE": 4.83}, {"member": "36.9°, Σ5 (310)[001] symmetric tilt boundary", "r²SCAN": 5.77, "PBEsol": 5.93, "RPBE": 5.03}, {"member": "43.6°, Σ29 (520)[001] symmetric tilt boundary", "r²SCAN": 5.3, "PBEsol": 5.49, "RPBE": 4.62}, {"member": "46.4°, Σ29 (730)[001] symmetric tilt boundary", "r²SCAN": 5.18, "PBEsol": 5.36, "RPBE": 4.5}, {"member": "48.9°, Σ73 (11 5 0)[001] symmetric tilt boundary", "r²SCAN": 5.06, "PBEsol": 5.24, "RPBE": 4.38}, {"member": "53.1°, Σ5 (210)[001] symmetric tilt boundary", "r²SCAN": 5.21, "PBEsol": 5.43, "RPBE": 4.53}, {"member": "58.1°, Σ53 (950)[001] symmetric tilt boundary", "r²SCAN": 5.03, "PBEsol": 5.23, "RPBE": 4.37}, {"member": "61.9°, Σ17 (530)[001] symmetric tilt boundary", "r²SCAN": 5.08, "PBEsol": 5.27, "RPBE": 4.41}, {"member": "64.9°, Σ85 (11 7 0)[001] symmetric tilt boundary", "r²SCAN": 5.09, "PBEsol": 5.28, "RPBE": 4.42}, {"member": "67.4°, Σ13 (320)[001] symmetric tilt boundary", "r²SCAN": 5.23, "PBEsol": 5.4, "RPBE": 4.53}, {"member": "71.1°, Σ37 (750)[001] symmetric tilt boundary", "r²SCAN": 5.37, "PBEsol": 5.53, "RPBE": 4.66}, {"member": "73.7°, Σ25 (430)[001] symmetric tilt boundary", "r²SCAN": 5.46, "PBEsol": 5.63, "RPBE": 4.75}, {"member": "75.8°, Σ65 (970)[001] symmetric tilt boundary", "r²SCAN": 5.52, "PBEsol": 5.66, "RPBE": 4.79}, {"member": "77.3°, Σ41 (540)[001] symmetric tilt boundary", "r²SCAN": 5.58, "PBEsol": 5.73, "RPBE": 4.85}], "agreement": {"margin": 0.04, "all methods": {"on_each_member's_sign": {"agree": 22, "disagree": 0}, "on_each_pair's_order": {"agree": 218, "disagree": 0, "too_close_to_tell": 13}}, "PBEsol against r²SCAN": {"on_each_member's_sign": {"agree": 22, "disagree": 0}, "on_each_pair's_order": {"agree": 220, "disagree": 0, "too_close_to_tell": 11}, "mean_difference": 0.156, "mean_absolute_difference_as_percent_of_the_mean_size": 2.8, "mean_absolute_difference_in_changes_between_members_as_percent_of_their_mean_size": 6.1}, "RPBE against r²SCAN": {"on_each_member's_sign": {"agree": 22, "disagree": 0}, "on_each_pair's_order": {"agree": 218, "disagree": 0, "too_close_to_tell": 13}, "mean_difference": -0.747, "mean_absolute_difference_as_percent_of_the_mean_size": 13.2, "mean_absolute_difference_in_changes_between_members_as_percent_of_their_mean_size": 13.5}}}, {"quantity": "the excess volume, in Å³/Å²", "methods_and_checks": ["DFT at 0 K in the DFT code, on the lowest form that a search with potentials found, but for any that was set aside. r²SCAN relaxed it, and PBEsol and RPBE are single points, scaled to their own bulk volumes. The parted faces keep the boundary's repeat, with no larger reconstruction, and may keep part of the boundary. This sort missed its lab check, of clean boundaries in metals. The median of three of our higher-energy boundaries stood for a polycrystal. The energies were measured hot, and ours are at 0 K. Works of separation are unchecked."], "members": [{"member": "8.8°, Σ85 (13 1 0)[001] symmetric tilt boundary", "r²SCAN": 0.15}, {"member": "10.4°, Σ61 (11 1 0)[001] symmetric tilt boundary", "r²SCAN": 0.16}, {"member": "12.7°, Σ41 (910)[001] symmetric tilt boundary", "note": "The grains are distorted even in their middles (an atom's neighbours lie up to 0.13 Å from their places), so the two boundaries interact. ", "r²SCAN": 0.17}, {"member": "16.3°, Σ25 (710)[001] symmetric tilt boundary", "r²SCAN": 0.22}, {"member": "18.9°, Σ37 (610)[001] symmetric tilt boundary", "r²SCAN": 0.24}, {"member": "22.6°, Σ13 (510)[001] symmetric tilt boundary", "r²SCAN": 0.27}, {"member": "26.0°, Σ89 (13 3 0)[001] symmetric tilt boundary", "r²SCAN": 0.3}, {"member": "28.1°, Σ17 (410)[001] symmetric tilt boundary", "r²SCAN": 0.3}, {"member": "30.5°, Σ65 (11 3 0)[001] symmetric tilt boundary", "r²SCAN": 0.3}, {"member": "36.9°, Σ5 (310)[001] symmetric tilt boundary", "r²SCAN": 0.31}, {"member": "43.6°, Σ29 (520)[001] symmetric tilt boundary", "r²SCAN": 0.36}, {"member": "46.4°, Σ29 (730)[001] symmetric tilt boundary", "r²SCAN": 0.32}, {"member": "48.9°, Σ73 (11 5 0)[001] symmetric tilt boundary", "r²SCAN": 0.36}, {"member": "53.1°, Σ5 (210)[001] symmetric tilt boundary", "r²SCAN": 0.3}, {"member": "58.1°, Σ53 (950)[001] symmetric tilt boundary", "r²SCAN": 0.32}, {"member": "61.9°, Σ17 (530)[001] symmetric tilt boundary", "r²SCAN": 0.29}, {"member": "64.9°, Σ85 (11 7 0)[001] symmetric tilt boundary", "r²SCAN": 0.27}, {"member": "67.4°, Σ13 (320)[001] symmetric tilt boundary", "r²SCAN": 0.25}, {"member": "71.1°, Σ37 (750)[001] symmetric tilt boundary", "r²SCAN": 0.21}, {"member": "73.7°, Σ25 (430)[001] symmetric tilt boundary", "r²SCAN": 0.19}, {"member": "75.8°, Σ65 (970)[001] symmetric tilt boundary", "r²SCAN": 0.17}, {"member": "77.3°, Σ41 (540)[001] symmetric tilt boundary", "r²SCAN": 0.15}]}]}